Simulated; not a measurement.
{"property": "core-level binding energies and their shifts (XPS)", "surface": "bare Ir(111)", "species": "Sn(NMe2)4 (tetrakis(dimethylamido)tin), after a reaction on the surface. It is split into C6H18N3Sn (bonded to the surface's Ir) and C2H6N (bonded to the surface's Ir). Within the adsorbate 1 Sn–N bond opened.", "structure_from": "r²SCAN+rVV10 in our DFT code relaxed it, after a search with a learned potential. That search was for the whole adsorbate and met this product on the way, so other products may lie lower, and the barrier to it wasn't calculated. In that functional it lies at -4.65 eV from the clean slab and the free adsorbate.", "series": ["Core levels of the products of the adsorption of the compounds M(NMe2)4 on bare Ir(111), changing the central atom M", "Core levels of the products of the adsorption of Sn(NMe2)4 on the close-packed faces of bare metals, changing the metal"], "slab": "The slab was cut from the bulk crystal, with 4 atomic layers. The lowest 2 are held at the bulk's places. Here its cell has 64 Ir, Sn, 8 C, 4 N and 24 H in all, on 1.02 nm², which makes 0.98 of the added species per nm².", "definition": "A binding energy is the energy that takes one electron out of that atom's core shell, with the other electrons relaxed and the nuclei held, as in the main line of an X-ray photoelectron spectrum (XPS). It counts from the Fermi level. For a shift from a gas, the clean face's work function is added. A shift is this line less the other, so that a positive one is a higher binding energy. Its initial-state part is the change in the depth of the shell's Kohn–Sham level without a hole, and its final-state part is the rest, which is negative where the hole is better screened. Satellites, multiplets and vibrations are left out.", "method": "Plane-wave PAW DFT in VASP 6.6.1, in r²SCAN, RPBE and PBEsol, all on that one structure, with a cutoff of 450 eV, real-space projectors, Gaussian smearing of 0.15 eV, a shifted 3×3 mesh, and the Coulomb kernel cut off across the vacuum. The PAW files are Ir, Sn_d, C, N_GW and H. Each energy is the difference of two self-consistent total energies, with and without the hole (ΔSCF). The hole is spherical and has no spin, and the rest of the core is frozen. The runs have no spin. The electron goes to the Fermi level. Our own classical correction, for a charge and its mirror image with the calculated dipole, takes out the repulsion of the hole's periodic images. Charges are Bader's, from critic2, and count the hole's own. They're only a rough guide to a shift, since a hole makes its atom's basin swell, and the border between two atoms of one element moves easily. So a species' gain of Bader electrons overstates what the hole draws from the slab, most of all where its atom is bonded to the surface. A bond here is a distance within about 0.4 Å of the sum of two covalent radii.", "scale": "The calculation gives only differences, so each functional is made to match one measured line of each element, which no shift depends on: Sn 3d5/2 at 484.9 eV from the Fermi level in white tin (as given by the X-Ray Data Booklet); N 1s at 405.52 eV in NH3 gas (as given by Jana and Herbert, 2023); C 1s at 290.84 eV in CH4 gas (as given by Wang and Chong, 2025); Ir 4f7/2 at 60.8 eV from the Fermi level in iridium (as given by the X-Ray Data Booklet).", "known_errors": "Our lab check was on faces of metals, clean and with atoms or small molecules. r²SCAN missed 19 measured shifts of the substrate's own top atoms by 0.07 eV on average, or 20% of their mean size (RPBE by 0.06 eV and PBEsol by 0.06 eV), and by 0.1 at most, and had the right sign in 15 of the 15 of 0.2 eV or more. It missed 34 binding energies by 0.20 eV on average, or 0.05% (RPBE by 0.26 eV and PBEsol by 0.27 eV), and by 0.7 at most. In a change of those from one species or surface to another it missed by 0.29 eV, or 23% of the changes' mean size. That met our own marks. It had no case like this one, with such a species on this sort of substrate, so these values' errors may be larger. The scale of Sn is set in a metallic crystal, and carries over to other materials less well. On such scales r²SCAN's binding energies of gases were off from measurements by -0.1 to +0.1 eV for Sn, -1.2 to -0.3 eV for Ti, -1.1 to -0.3 eV for Cr, +0.3 to +0.4 eV for Fe and +0.2 to +0.9 eV for Co (at most 0.3%), and no other element was tested. A distance between such a line and another element's has that error too, and shifts between like compounds should be surer. On the molecules by which we chose the PAW files, r²SCAN's shifts differed on average from those of all-electron PySCF, whose whole core relaxes, by 0.03 eV for Sn (1%; 5 molecules; 0.17 eV in the final-state part alone), 0.04 eV for N (1%; 8 molecules; 0.02 eV in the final-state part alone) and 0.05 eV for C (1%; 10 molecules; 0.03 eV in the final-state part alone). No all-electron calculation has tested the frozen core of Ir. In tests on Al, Cu or Ru, a line moved by 0.02 eV on average and 0.07 at most with the holes twice as far apart, at the same coverage (6 holes, in PBEsol); by 0.01 eV on average and 0.02 at most with a finer k-mesh (6 holes, in PBEsol); by 0.04 eV on average and 0.14 at most with a cutoff of 600 eV and exact projectors (6 holes, in r²SCAN). At the top of a tall species the holes' distance moved one by 0.11 eV. No thicker slab of a metal was tested. No shift of a surface species from a free molecule was checked against measurements, and such a one also has the error of the face's vacuum level. The lines are for this coverage, and include the field of the species in the other cells. In three PBEsol tests outside metals, a quarter of the coverage moved a line by 0.14 to 0.37 eV, or 14 to 27% of the species' change to the vacuum level. A line also depends on its structure: bonds 0.02 Å shorter moved one molecule's Hf 4f by 0.22 eV.", "substrate": {"about": "Its own lines are of a hole in a supercell of 64 atoms of the bulk crystal, at the slab's calculated lattice. The scales' crystals have lattices of their own, so even a pure metal's line can differ a little from the one that sets its scale.", "binding_energy_eV": {"Ir 4f7/2": {"r²SCAN": 60.81, "RPBE": 60.81, "PBEsol": 60.81}}, "clean_face's_work_function_eV": {"r²SCAN": 5.56, "RPBE": 5.35, "PBEsol": 5.64}, "work_function_with_the_species_in_r²SCAN_eV": 3.48}, "lines": [{"line": "Sn 3d5/2", "atom": "Sn1", "which_is": "Sn in C6H18N3Sn, bonded to 3 N, and to Ir of the surface", "atoms_like_it_with_itself": 1, "bond_lengths_ang": {"N": [2.06, 2.17, 2.18], "surface Ir": [2.54]}, "height_over_the_clean_face's_outermost_heavy_atom_ang": 2.4, "binding_energy_eV": {"r²SCAN": 485.76, "RPBE": 485.69, "PBEsol": 485.63}, "shifts": [{"from": "free Sn(NMe2)4's Sn bonded to 4 N", "eV": {"r²SCAN": -0.15, "RPBE": -0.28, "PBEsol": -0.05}, "initial-state_part_in_r²SCAN_eV": 2.14, "final-state_part_in_r²SCAN_eV": -2.29}], "in_r²SCAN": {"bader_charge_without_and_with_the_hole_e": [1.6, 1.67], "species'_gain_of_bader_electrons_with_the_hole": 0.89, "correction_for_the_hole's_images_already_included_eV": -0.01}}, {"line": "N 1s", "atom": "N2", "which_is": "N in C2H6N, bonded to 2 C, and to Ir of the surface", "atoms_like_it_with_itself": 1, "bond_lengths_ang": {"C": [1.44, 1.45], "surface Ir": [1.95]}, "height_over_the_clean_face's_outermost_heavy_atom_ang": 2.1, "binding_energy_eV": {"r²SCAN": 397.43, "RPBE": 397.52, "PBEsol": 397.71}, "shifts": [{"from": "free Sn(NMe2)4's N bonded to 2 C and Sn", "eV": {"r²SCAN": -0.39, "RPBE": -0.45, "PBEsol": -0.19}, "initial-state_part_in_r²SCAN_eV": 2.96, "final-state_part_in_r²SCAN_eV": -3.35}], "in_r²SCAN": {"bader_charge_without_and_with_the_hole_e": [-1.05, -1.11], "species'_gain_of_bader_electrons_with_the_hole": 0.82, "correction_for_the_hole's_images_already_included_eV": 0.0}}, {"line": "C 1s", "atom": "C3", "which_is": "C in C2H6N, bonded to 3 H and N", "atoms_like_it_with_itself": 2, "bond_lengths_ang": {"H": [1.09, 1.1, 1.1], "N": [1.45]}, "height_over_the_clean_face's_outermost_heavy_atom_ang": 3.0, "binding_energy_eV": {"r²SCAN": 284.98, "RPBE": 285.0, "PBEsol": 284.98}, "shifts": [{"from": "free Sn(NMe2)4's C bonded to 3 H and N", "eV": {"r²SCAN": -0.42, "RPBE": -0.54, "PBEsol": -0.32}, "initial-state_part_in_r²SCAN_eV": 1.91, "final-state_part_in_r²SCAN_eV": -2.33}], "in_r²SCAN": {"bader_charge_without_and_with_the_hole_e": [0.34, -0.74], "species'_gain_of_bader_electrons_with_the_hole": 0.69, "correction_for_the_hole's_images_already_included_eV": -0.02}}, {"line": "N 1s", "atom": "N4", "which_is": "N in C6H18N3Sn, bonded to 2 C and Sn, and to Ir of the surface", "atoms_like_it_with_itself": 2, "bond_lengths_ang": {"C": [1.47, 1.47], "Sn": [2.18], "surface Ir": [2.19]}, "height_over_the_clean_face's_outermost_heavy_atom_ang": 2.3, "binding_energy_eV": {"r²SCAN": 398.54, "RPBE": 398.57, "PBEsol": 398.73}, "shifts": [{"from": "free Sn(NMe2)4's N bonded to 2 C and Sn", "eV": {"r²SCAN": 0.72, "RPBE": 0.6, "PBEsol": 0.83}, "initial-state_part_in_r²SCAN_eV": 3.18, "final-state_part_in_r²SCAN_eV": -2.46}], "in_r²SCAN": {"bader_charge_without_and_with_the_hole_e": [-1.16, -1.16], "species'_gain_of_bader_electrons_with_the_hole": 0.72, "range_of_the_like_atoms'_initial-state_shifts_from_this_one_eV": [0.0, 0.11], "correction_for_the_hole's_images_already_included_eV": -0.01}}, {"line": "N 1s", "atom": "N5", "which_is": "N in C6H18N3Sn, bonded to 2 C and Sn", "atoms_like_it_with_itself": 1, "bond_lengths_ang": {"C": [1.45, 1.45], "Sn": [2.06]}, "height_over_the_clean_face's_outermost_heavy_atom_ang": 4.4, "doubt": "With a hole in every cell the work function is under 2 eV, so the species probably draws too many electrons. In one such test, putting the holes twice as far apart cut those by 30%, and the line by 0.11 eV. The hole draws much of an electron from the slab, although it lies over 4 Å above the surface. That state may be weak in a spectrum, whose main line would then lie higher.", "binding_energy_eV": {"r²SCAN": 398.04, "RPBE": 398.05, "PBEsol": 398.18}, "shifts": [{"from": "free Sn(NMe2)4's N bonded to 2 C and Sn", "eV": {"r²SCAN": 0.22, "RPBE": 0.08, "PBEsol": 0.28}, "initial-state_part_in_r²SCAN_eV": 2.03, "final-state_part_in_r²SCAN_eV": -1.81}], "in_r²SCAN": {"bader_charge_without_and_with_the_hole_e": [-1.26, -1.17], "species'_gain_of_bader_electrons_with_the_hole": 0.8, "correction_for_the_hole's_images_already_included_eV": -0.12}}, {"line": "C 1s", "atom": "C6", "which_is": "C in C6H18N3Sn, bonded to 3 H and N", "atoms_like_it_with_itself": 6, "bond_lengths_ang": {"H": [1.09, 1.1, 1.1], "N": [1.47]}, "height_over_the_clean_face's_outermost_heavy_atom_ang": 2.9, "binding_energy_eV": {"r²SCAN": 285.29, "RPBE": 285.27, "PBEsol": 285.23}, "shifts": [{"from": "free Sn(NMe2)4's C bonded to 3 H and N", "eV": {"r²SCAN": -0.12, "RPBE": -0.26, "PBEsol": -0.07}, "initial-state_part_in_r²SCAN_eV": 2.09, "final-state_part_in_r²SCAN_eV": -2.21}], "in_r²SCAN": {"bader_charge_without_and_with_the_hole_e": [0.32, -0.8], "species'_gain_of_bader_electrons_with_the_hole": 0.62, "range_of_the_like_atoms'_initial-state_shifts_from_this_one_eV": [-0.07, 0.09], "correction_for_the_hole's_images_already_included_eV": -0.02}}, {"line": "Ir 4f7/2", "atom": "Ir7", "which_is": "surface Ir bonded to 9 Ir, and to N of the species", "atoms_like_it_with_itself": 3, "bond_lengths_ang": {"Ir": "2.65 to 2.88", "species N": [2.19]}, "height_over_the_clean_face's_outermost_heavy_atom_ang": 0.1, "binding_energy_eV": {"r²SCAN": 60.67, "RPBE": 60.66, "PBEsol": 60.66}, "shifts": [{"from": "the substrate's own line", "eV": {"r²SCAN": -0.14, "RPBE": -0.15, "PBEsol": -0.14}, "initial-state_part_in_r²SCAN_eV": -0.24, "final-state_part_in_r²SCAN_eV": 0.1}], "in_r²SCAN": {"bader_charge_without_and_with_the_hole_e": [0.09, -0.07], "range_of_the_like_atoms'_initial-state_shifts_from_this_one_eV": [-0.03, 0.34], "correction_for_the_hole's_images_already_included_eV": 0.0}}, {"line": "Ir 4f7/2", "atom": "Ir8", "which_is": "surface Ir bonded to 9 Ir, and to Sn of the species", "atoms_like_it_with_itself": 1, "bond_lengths_ang": {"Ir": "2.68 to 2.80", "species Sn": [2.54]}, "height_over_the_clean_face's_outermost_heavy_atom_ang": 0.1, "binding_energy_eV": {"r²SCAN": 60.53, "RPBE": 60.52, "PBEsol": 60.52}, "shifts": [{"from": "the substrate's own line", "eV": {"r²SCAN": -0.28, "RPBE": -0.29, "PBEsol": -0.29}, "initial-state_part_in_r²SCAN_eV": -0.41, "final-state_part_in_r²SCAN_eV": 0.13}], "in_r²SCAN": {"bader_charge_without_and_with_the_hole_e": [-0.28, -0.42], "correction_for_the_hole's_images_already_included_eV": 0.0}}], "agreement_of_the_functionals": {"shifts_whose_sign_they_agree_on": 5, "shifts_whose_sign_they_disagree_on": 0, "other_shifts_within_0.1_eV_of_zero_in_one_or_more": 3, "their_mean_span": "0.17 eV, or 55% of the shifts' mean size"}, "clean_face's_top_atoms'_binding_energies_in_r²SCAN_eV": ["Ir bonded to 9 Ir, 0.0 Å deep: 60.34", "Ir bonded to 12 Ir, 2.2 Å deep: 60.96"], "structure": {"about": "In Å, with z along the outward normal. The atoms with lines are numbered, and the rest of the species and the slab's nearest atoms follow.", "cell_ang": [[10.844, 0.0, 0.0], [-5.422, 9.391, 0.0], [0.0, 0.0, 23.0]], "atoms": ["Sn1 0.00 0.00 0.00", "N2 -1.41 -3.52 -0.26", "C3 -2.49 -3.12 0.60", "N4 1.66 1.41 -0.09", "N5 0.04 -0.66 1.95", "C6 1.68 2.73 0.54", "Ir7 1.44 1.44 -2.27", "Ir8 -0.01 -0.96 -2.35", "C -0.14 0.29 3.03", "C 1.01 -1.68 2.29", "H 0.80 0.79 3.33", "H -0.53 -0.22 3.92", "H -0.86 1.07 2.76", "H 1.26 -2.29 1.42", "H 0.62 -2.35 3.07", "H 1.95 -1.25 2.68", "C -0.39 -4.28 0.43", "H -0.53 -4.22 1.52", "H 0.61 -3.92 0.16", "H -0.42 -5.34 0.12", "H -2.91 -3.98 1.14", "H -2.13 -2.40 1.35", "H -3.29 -2.65 0.02", "C 2.82 0.68 0.45", "H 2.65 3.21 0.34", "H 0.92 3.39 0.13", "H 1.56 2.64 1.63", "H 3.76 1.16 0.12", "H 2.84 -0.35 0.09", "H 2.78 0.69 1.54", "C -2.84 0.67 0.46", "N -1.66 1.39 -0.05", "C -1.70 2.72 0.56", "H -2.82 0.63 1.55", "H -2.88 -0.35 0.06", "H -3.77 1.18 0.13", "H -1.65 2.66 1.66", "H -2.65 3.21 0.29", "H -0.90 3.36 0.19", "Ir -1.34 -3.32 -2.19", "Ir -1.44 1.45 -2.26", "Ir -2.75 -0.94 -2.43", "Ir 2.74 -0.96 -2.43", "Ir 4.09 1.41 -2.44", "Ir 5.44 3.73 -2.43", "Ir 6.74 1.41 -2.44", "Ir 2.70 3.77 -2.44", "Ir 1.32 6.10 -2.43", "Ir -0.02 -2.51 -4.54", "Ir -1.35 -0.15 -4.54", "Ir 1.34 -0.15 -4.55", "Ir 1.39 -3.29 -2.42", "Ir 2.70 2.19 -4.58", "Ir -0.01 3.79 -2.42", "Ir 0.00 2.17 -4.52", "Ir 2.70 -5.61 -2.43"]}, "run_times": ["the ground state of a slab in VASP, in PBEsol and then RPBE and then r²SCAN (101 atoms): 2,460 s on 16 vCPUs (Intel Xeon).", "a core hole of a slab in VASP, in PBEsol and then RPBE and then r²SCAN, 8 runs (101 atoms): 1,350 to 4,847 s each on 16 vCPUs (AMD EPYC, Intel Xeon)."]}